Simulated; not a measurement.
{"formula": "RbKMoS4", "space_group": "P2_1/m", "property": "electric field gradients and quadrupole couplings", "method": {"name": "r²SCAN+rVV10", "program": "dft", "known_error": "In our tests on 74 crystals, 83 quadrupole couplings of various elements lay typically 10% from the measured ones, and within 25% four times in five, though small ones can be far off."}, "notes": ["The gradients are for atoms at rest. Vzz is the tensor's principal value of largest size. A coupling is the size of eQVzz/h, for the isotope's tabulated quadrupole moment Q (Stone, IAEA, INDC(NDS)-0833, 2021). A site's number counts its element's sites in the structure's order.", "The remaining notes are on the crystal's structure and ground state.", "The gap in r²SCAN+rVV10 is typically 20 to 30% too narrow, by our tests."], "caution": "Some of these results are doubtful; see the notes after them.", "structure": {"cell": {"a": 6.455, "b": 6.859, "c": 9.632, "beta": 111.12}, "sites": [["Rb", "2e", 0.1266, 0.25, 0.3905], ["K", "2e", 0.2993, 0.25, 0.9889], ["Mo", "2e", 0.6661, 0.25, 0.7746], ["S", "2e", 0.8235, 0.25, 0.0197], ["S", "2e", 0.9167, 0.25, 0.6706], ["S", "4f", 0.4544, 0.5059, 0.7038]], "relaxed_in": "r²SCAN+rVV10", "starting_structure": "a calculated one from the Alexandria database"}, "values": {"sites": {"Rb": {"Vzz_1e21_V_per_m2": 1.07, "asymmetry": 0.66, "isotope": "87Rb", "quadrupole_coupling_size_MHz": 3.45, "highest_NQR_line_MHz": 1.85}, "K": {"Vzz_1e21_V_per_m2": -1.28, "asymmetry": 0.98, "isotope": "39K", "quadrupole_coupling_size_MHz": 1.87, "highest_NQR_line_MHz": 1.07}, "Mo": {"Vzz_1e21_V_per_m2": 1.3, "asymmetry": 0.99, "isotope": "95Mo", "quadrupole_coupling_size_MHz": 0.69, "highest_NQR_line_MHz": 0.183}, "S1": {"Vzz_1e21_V_per_m2": 2.14, "asymmetry": 0.26, "isotope": "33S", "quadrupole_coupling_size_MHz": 3.6, "highest_NQR_line_MHz": 1.82}, "S2": {"Vzz_1e21_V_per_m2": 1.75, "asymmetry": 0.48, "isotope": "33S", "quadrupole_coupling_size_MHz": 2.94, "highest_NQR_line_MHz": 1.53}, "S3": {"Vzz_1e21_V_per_m2": 0.72, "asymmetry": 0.69, "isotope": "33S", "quadrupole_coupling_size_MHz": 1.21, "highest_NQR_line_MHz": 0.65}}}, "ground_state": {"method": "r²SCAN+rVV10", "program": "dft", "energy_above_hull_meV_per_atom": 1, "magnetic_order": "none"}, "notes_on_the_results": {"notes": ["Where the asymmetry is near 1, Vzz's sign and axis say little."]}, "run_times": {"this_property": ["r²SCAN+rVV10 single point with electric field gradients (14 atoms, 96 k-points): 12 s on 16 vCPUs (Intel Xeon)."]}}